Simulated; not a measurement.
{"property": "binding of a point defect to a dislocation", "host": "SiC", "host_structure": "4H", "dislocation": "basal 30° Shockley partial", "burgers_vector": "1/3⟨1-100⟩, 1.78 Å long", "line": "⟨11-20⟩", "glide_plane": "(0001)", "core": "C core", "form": "glide set, with its core atoms paired along the line", "defect": "Si vacancy", "series": ["Substitutes for Si, and its vacancy, at the basal 30° Shockley partial (C core) in 4H-SiC, by defect", "Si vacancy at the dislocations of 4H-SiC, by dislocation"], "definition": "The defect's energy in the perfect crystal less that at its best place found at the core, each over the same cell without it, so that a positive value means attraction. The defect is defined by the atoms added and removed, and may take any shape. The main value has the Fermi level at the middle of each method's own gap, and on each side the charge that HSE06 makes stable there, among those found. The cores' own bands keep their filling.", "cell": "A periodic cell of 896 atoms, 12.3 Å long along the line, has two straight dislocations of opposite sign, joined by a ribbon of single Shockley stacking fault. Each lies 17 Å from the nearest other, and the cell was strained to cancel its mean stress, except along the line. The two cores are chemically unlike. One dislocation takes the defect.", "method": "Plane-wave PAW DFT in our DFT code, at 0 K, with no vibrations or spin–orbit coupling. Every run has a cutoff of 330 eV (the middle of its fade, and below the program's default for many elements) and Gaussian smearing of 0.01 eV. r²SCAN relaxed the structures, at its own lattice. The values in HSE06 and a dielectric-dependent r²SCAN hybrid (15.1% exact exchange, which is 1/ε∞ in r²SCAN) are single points on those. Each supercell's energy follows our DFT code's search for lower electronic states, magnetic ones included. The reference is a perfect supercell of 896 atoms with the same length along the line. Forces are under 0.02 eV/Å, at the k-point (¼, ¼, ¼). Charged cells have Kumagai and Oba's correction, with r²SCAN's static permittivity (a mean of 10.0), and the two cells are aligned by the potential at the atoms farthest from the cores. A charge counts only where our own test finds its carriers bound to the defect, and not spread through the cell or along a core. A carrier that only a hybrid's own relaxation would trap is missed.", "search": "At the core the learned potential PET-MAD made 68 relaxations, from unlike sites and from random leaps. At each charge of the main search another learned potential relaxed 48 starts. In 156 more in all, a neighbour had filled the vacancy. DFT relaxed 45 structures: the lowest of those and some sites picked for their strain or bonding, and at other charges its own lowest and some with a bond opened. The perfect crystal was searched likewise, with 20 in DFT.", "known_errors": "This kind of calculation missed its small check against measurements. In Si, r²SCAN binds neutral O 44% and neutral B 90% more strongly than measured, and neutral Au 53% more weakly, though measurements average over sites. A weaker check of sites, mostly against images of nitride alloys, passed with 9 of 10: in eight cases in GaN, AlN and diamond (four from one experiment) r²SCAN puts the solute on the observed side of the core, as its size alone would, and in GaN it picks the dislocation that gathers more Al, but not the one that gathers more Mg. Binding energies in other hosts, and the charge levels, are unchecked. In 15 repeats, a cell with 1.8 times the atoms changed r²SCAN's binding by 0.025 eV (3%) on average, and by up to 0.08 eV (20%) for a charged dopant in GaAs. In 5, a longer line changed it by 0.016 eV (1%) on average. In 29 random cases, two searches from different seeds, one twice as wide and neither with exchanges of atoms, gave main values within 0.05 eV in 25. For a vacancy and an interstitial in SiC they differed by 0.6 and 0.7 eV (19 and 66%). In 6 cases the energy at some charge differed by over 0.1 eV, so the other charges and the levels are less sure. On 67 bindings in 14 semiconductors, r²SCAN in VASP differed by 0.024 eV (2%) on average, and at most by 0.18 eV (43%), for Cu in InP. That leaves out five in which VASP ended in another spin state, and those in which it gave no value. In 58 tests of r²SCAN, PBEsol and RPBE on small cells, these settings gave forces within 0.5% of those at 600 eV with the default cores.", "charge": {"at_the_core": 0, "in_the_perfect_crystal": 1}, "binding_energy_eV": {"r²SCAN": 3.0, "HSE06": 2.7, "dielectric-dependent r²SCAN hybrid": 2.9}, "by_charge": {"+2": {"r²SCAN at the core": "2 C at 1.30–1.83 Å from the defect's middle, 0.0 μB, but not stable while the clean core is neutral, so the core itself may hold these carriers", "r²SCAN in the perfect crystal": "3 Si + 1 C at 1.92–2.37 Å from the defect's middle, 0.0 μB"}, "+1": {"r²SCAN at the core": "2 Si at 1.61–1.90 Å from the defect's middle, 1.0 μB", "r²SCAN in the perfect crystal": "3 Si + 1 C at 1.90–2.35 Å from the defect's middle, 1.0 μB", "binding_eV": {"r²SCAN": 2.68, "HSE06": 2.49}}, "0": {"r²SCAN at the core": "2 Si at 1.59–1.89 Å from the defect's middle, 0.0 μB", "r²SCAN in the perfect crystal": "3 Si at 1.78–1.95 Å from the defect's middle, 2.0 μB", "binding_eV": {"r²SCAN": 3.42}}, "−1": {"r²SCAN at the core": "2 Si at 1.56–1.86 Å from the defect's middle, 1.0 μB", "r²SCAN in the perfect crystal": "4 C at 2.04–2.05 Å from the defect's middle, 3.0 μB", "binding_eV": {"r²SCAN": 2.87, "HSE06": 3.17}}, "−2": {"r²SCAN at the core": "3 Si at 1.64–2.00 Å from the defect's middle, 0.0 μB, but not stable while the clean core is neutral, so the core itself may hold these carriers", "r²SCAN in the perfect crystal": "4 C at 2.04–2.07 Å from the defect's middle, 2.0 μB"}, "−3": {"r²SCAN at the core": "4 C at 2.00–2.24 Å from the defect's middle, 1.0 μB, but not stable while the clean core is neutral, so the core itself may hold these carriers", "r²SCAN in the perfect crystal": "4 C at 2.06–2.08 Å from the defect's middle, 1.0 μB"}}, "charge_levels": {"about": "Transitions between the charges that count, in eV above the perfect crystal's valence edge, so with no shallow, hydrogen-like ones. HSE06 has only the charges that r²SCAN makes stable in or near its gap, at the core or in the crystal. The core's are given only within the window in which the clean core stays neutral, as judged by the clean array's bands and by opening a bond to trap two carriers. Here it's narrowed by a deeper trap, which separate runs found by relaxing a guest's charged form without the guest.", "r²SCAN": {"crystal's_gap": 2.61, "in_the_perfect_crystal": {"+2/+1": 0.93, "+1/−1": 1.42, "−1/−2": 2.01, "−2/−3": 2.33}, "window": [0.44, 1.7], "at_the_core": {"+1/0": 0.99, "0/−1": 1.66}, "binding_eV_with_the_Fermi_level_at_the_window's_ends": [2.19, 2.87]}, "HSE06": {"crystal's_gap": 3.14, "in_the_perfect_crystal": {"+2/+1": 1.31, "+1/−1": 2.05, "−1/−2": 2.41, "−2/−3": 2.68}, "window": [0.46, 2.39], "at_the_core": {"+1/0": 1.36, "0/−1": 2.06}, "binding_eV_with_the_Fermi_level_at_the_window's_ends": [1.64, 3.17]}}, "structures_in_r²SCAN": {"about": "Of the main states. Atoms are given in Å from the middle of the defect, with z along the line, and at the core y normal to (0001). The crystal's nearest neighbours are 1.89 Å apart.", "clean_core": {"period_ang": 6.16, "in_6.16_ang_of_line": {"rings_of_3_4_5_or_7_atoms": {"5": 3}, "atoms_without_their_four_usual_neighbours": {"C bonded to 1 C and 3 Si": 2}}, "shortest_and_longest_bonds_ang": {"Si–C": [1.81, 1.98], "C–C": [1.74, 1.74]}, "least_and_greatest_bond_angle_deg": [89, 128]}, "at_the_core": {"ang_from_the_core's_middle": 0.5, "side": "the extra half-plane's (compressed)", "nearest_atoms": "2 Si at 1.59–1.89 Å from the defect's middle", "moment_added_to_the_cell_muB": 0.0, "shape": "An atom of the other element has filled the vacancy, which leaves an antisite and a vacancy of that element.", "atoms": ["Si 1.36 0.77 0.32", "Si -1.42 0.77 0.97", "C -0.01 -2.18 0.73", "C 0.00 0.03 -2.41", "C -2.43 0.15 -0.55", "C 0.73 -2.37 -0.62", "C 2.46 0.16 -1.12", "Si -1.56 0.78 -2.11", "C -1.51 -2.37 0.80", "Si -0.04 -1.75 -2.34", "C 1.34 2.67 0.06", "C 2.33 0.15 1.93", "Si -2.51 -1.73 -0.69", "C 0.73 -2.34 2.04", "Si 2.54 -1.71 -0.95", "Si 1.55 0.78 -2.73", "C -1.38 2.66 1.27", "Si -0.46 3.28 -0.21"]}, "in_the_perfect_crystal": {"nearest_atoms": "3 Si + 1 C at 1.90–2.35 Å from the defect's middle", "moment_added_to_the_cell_muB": 1.0, "charge_correction_eV": 0.08, "shape": "An atom of the other element has filled the vacancy, which leaves an antisite and a vacancy of that element.", "atoms": ["Si 1.77 0.69 0.00", "Si -0.89 0.69 1.54", "Si -0.89 0.69 -1.55", "C 0.00 -2.35 0.00", "C 1.56 -2.54 0.00", "C -0.78 -2.53 -1.36", "C -0.78 -2.53 1.36", "C 2.61 0.00 -1.52", "C 2.61 0.00 1.52", "C -2.62 0.00 1.51", "C -2.62 0.00 -1.51", "C 0.01 0.00 -3.04", "C 0.01 0.00 3.04", "C 1.76 2.54 0.00", "C -0.88 2.54 1.53", "C -0.88 2.54 -1.53"]}}, "run_times": ["r²SCAN relaxation of the host alone in the dipole's cell, with a search for lower electronic states, in our DFT code (896 atoms): 552 s on 32 vCPUs (AMD EPYC).", "a search of a defect's sites and shapes, with the learned potential PET-MAD, 2 runs (896 atoms): 206 to 457 s each on 16 vCPUs (AMD EPYC).", "r²SCAN relaxation of the defect in the dipole's cell, with a search for lower electronic states, in our DFT code, 45 runs (895 atoms): 603 to 7,215 s each on 32 vCPUs (AMD EPYC, Intel Xeon).", "relaxations with a learned potential, and not DFT, 22 runs (895 atoms): 8 to 22 s each on one shared H100.", "HSE06 single point of the defect in the dipole's cell, with a search for lower electronic states, in our DFT code, 4 runs (895 atoms): 56 to 61 s each on one H200.", "HSE06 single point of the host alone in the dipole's cell, with a search for lower electronic states, in our DFT code (896 atoms): 57 s on one H200.", "r²SCAN relaxation of carriers that the clean core traps, in the dipole's cell, with a search for lower electronic states, in our DFT code, 2 runs (896 atoms): 652 to 792 s each on 32 vCPUs (AMD EPYC).", "HSE06 single point of carriers that the clean core traps, in the dipole's cell, with a search for lower electronic states, in our DFT code (896 atoms): 57 s on one H200.", "dielectric-dependent r²SCAN hybrid single point of the defect in the dipole's cell, with a search for lower electronic states, in our DFT code (895 atoms): 101 s on one H200.", "dielectric-dependent r²SCAN hybrid single point of the host alone in the dipole's cell, with a search for lower electronic states, in our DFT code (896 atoms): 78 s on one H200.", "r²SCAN relaxation of the host alone in the perfect supercell, with a search for lower electronic states, in our DFT code (896 atoms): 455 s on 32 vCPUs (AMD EPYC).", "r²SCAN relaxation of the defect in the perfect supercell, with a search for lower electronic states, in our DFT code, 20 runs (895 atoms): 672 to 6,357 s each on 32 vCPUs (AMD EPYC, Intel Xeon).", "HSE06 single point of the defect in the perfect supercell, with a search for lower electronic states, in our DFT code, 2 runs (895 atoms): 60 to 63 s each on one H100.", "HSE06 single point of the host alone in the perfect supercell, with a search for lower electronic states, in our DFT code (896 atoms): 61 s on one H200.", "HSE06 single point of the defect in the perfect supercell, with a search for lower electronic states, in our DFT code, 3 runs (895 atoms): 65 to 100 s each on one H200.", "dielectric-dependent r²SCAN hybrid single point of the defect in the perfect supercell, with a search for lower electronic states, in our DFT code (895 atoms): 86 s on one H100.", "dielectric-dependent r²SCAN hybrid single point of the host alone in the perfect supercell, with a search for lower electronic states, in our DFT code (896 atoms): 88 s on one H100."]}